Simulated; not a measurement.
{"formula": "Li4Sr3As2P2", "space_group": "Immm", "property": "orbital make-up of the electronic states", "method": {"name": "r²SCAN, with Löwdin's projections of the states", "program": "our DFT code", "known_error": "In our tests on 61 crystals, our DFT code and VASP agreed within 0.05 eV on a centre and 1 point on a share nine times in ten, but another choice of orbitals often changes a share by 10 to 60% of itself, and typically moves a centre by 0.1 eV, or by 0.3 for an early metal's d and 0.7 for a metal's p."}, "notes": ["Our DFT code projects the states on free atoms' orbitals, made orthogonal by Löwdin's method, and our own script averages over energy, so counts and shares are approximate.", "A shell's centre is the mean energy of the middle 80% of its filled states, over all its element's atoms, and its marks are the means around their 10% and 90% points. Its count includes its share of the bonds, so a formally empty shell has one too.", "Energies are from the valence-band top, and states are counted down to −17 eV. A shell may have gaps between its marks, so its centre is a mean and needn't be a level. Weight in a distant band can pull a mark far out, and the centre too.", "The shares of the highest filled and the lowest empty state are means over any states that are degenerate with them. Those within 0.3 eV can differ, since a flatter band nearby can outweigh that state.", "The rest of the states lies in shells that aren't named, such as most elements' outer s, or in no orbital, as between the atoms. Most metals' empty p shells aren't projected on, so their neighbours' counts and shares take in part of that weight.", "The empty d shell of Sr is projected on for the shares, and not for the counts.", "The d shell of Sr is wide enough to take in part of the neighbours' states, so its weight in the filled states can be too high."], "caution": "The crystal's structure or ground state is in some doubt; see the notes after the results.", "structure": {"cell": {"a": 4.474, "b": 6.884, "c": 14.819}, "sites": [["Li", "8l", 0, 0.3033, 0.3252], ["Sr", "2a", 0, 0, 0], ["Sr", "4j", 0.5, 0, 0.3713], ["As", "4i", 0, 0, 0.2111], ["P", "4h", 0, 0.1659, 0.5]], "relaxed_in": "r²SCAN", "starting_structure": "a calculated one from the Open Quantum Materials Database"}, "values": {"filled_shells": {"As 4s": {"electrons_per_atom": 1.7, "centre_eV": -9.87, "lower_mark_eV": -10.1, "upper_mark_eV": -9.2}, "As 4p": {"electrons_per_atom": 5.0, "centre_eV": -1.78, "lower_mark_eV": -2.9, "upper_mark_eV": -0.9}, "P 3p": {"electrons_per_atom": 4.4, "centre_eV": -2.65, "lower_mark_eV": -4.6, "upper_mark_eV": -1.0}}, "shares_within_0.3_eV_of_the_valence_band_top_percent": {"As 4p": 69, "P 3p": 21, "Sr 4d": 6, "the rest": 4}, "shares_within_0.3_eV_of_the_conduction_band_bottom_percent": {"Sr 4d": 51, "P 3p": 25, "As 4p": 3, "As 4s": 1, "the rest": 20}, "shares_of_the_highest_filled_state_percent": {"As 4p": 76, "P 3p": 19, "Sr 4d": 3, "the rest": 2}, "shares_of_the_lowest_empty_state_percent": {"Sr 4d": 52, "P 3p": 22, "As 4p": 4, "As 4s": 1, "the rest": 21}}, "ground_state": {"method": "r²SCAN", "program": "our DFT code", "energy_above_hull_meV_per_atom": 0, "magnetic_order": "none"}, "notes_on_the_results": {"notes": ["The remaining notes are on the crystal's structure and ground state.", "In r²SCAN, a gap as narrow as this crystal's is often half the real one, or less."]}, "run_times": {"this_property": ["Our DFT code, r²SCAN single point with density of states, 2 runs (11 atoms, 7×7×7 k-mesh, 13×13×13 k-mesh for the density of states): 39 to 41 s each on 16 vCPUs (Intel Xeon).", "Of these, the runs added for the analysis of the shells (methods run: r²SCAN) used 10 vCPU-minutes.", "Of these, the runs added for the analysis of the band edges (methods run: r²SCAN) used 11 vCPU-minutes.", "A calculation may also rest on runs that weren't added for it."]}}